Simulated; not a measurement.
{"conductor": "Mo (bcc)", "boundary": "Σ3 (112)[1-10] symmetric tilt boundary (the coherent twin)", "disorientation_deg": 60.0, "guest": "Ta", "series": ["The resistance that guests add to the Σ3 (112)[1-10] symmetric tilt boundary of Mo (bcc)", "The resistance that Ta adds to conductors' grain boundaries"], "method": "Landauer transmission at zero bias between two semi-infinite perfect crystals, from plane-wave PAW DFT in our DFT code, in r²SCAN, PBEsol and LAK (the meta-GGA of Lebeda, Aschebrock and Kümmel), all on one structure. The junction's potential comes from a slab of 39 atoms, with about 15 Å or more of each crystal, k-points that span 38 Å or more, a Gaussian smearing of 0.1 eV and no search for lower electronic states. Each crystal's potential comes from a bulk run of its own. The plane waves fade out smoothly around 450 eV in r²SCAN, 300 eV in PBEsol and 570 eV in LAK. The conductance per area, G, is averaged over the electrons' energies at 300 K, with the atoms at rest, and is summed over 2,751 inequivalent k-points in r²SCAN, which the program refined. With G₁ and G₂ the perfect crystals' ballistic conductances, the specific resistance is 1/G − (1/G₁ + 1/G₂)/2, a formula that takes the arriving electrons' directions to be randomised. 1 fΩ m² is 10⁻¹⁵ Ω m². Those sizes and methods are of the cell with 8.22 guests per nm². The clean boundary has the same cutoffs, in its own repeat.", "structure_found_by": "The clean boundary is flat, ordered and at 0 K. 3,682 trials on interatomic potentials, ranked by the learned potential PET-MAD, proposed its forms. r²SCAN relaxed the best in a periodic bicrystal, whose boundaries are about 13 Å apart, and this is the lowest that ended soundly, or the simplest that ties with it. It was then set between two perfect crystals at r²SCAN's lattice, which were held at the offset of that bicrystal's grains, and r²SCAN relaxed the 19 Å between them again, in a slab with about 7 Å or more of each. At 1.37 guests per nm², a learned potential proposed the guest's sites, r²SCAN relaxed 3 of them, and the lowest sound one was taken. Each denser cell starts from that site in a smaller repeat, with no new search, so it needn't be the lowest form at its coverage, and whether it would form wasn't calculated. Every cell was relaxed as a bicrystal with guests at one of its two boundaries, whose grains could part and slide, and then between perfect crystals as the clean one was. The guests are an ordered array, and not a random one. The dilute guest had no moment over 0.1 μB, so no cell has spin.", "tests": "On 15 ordered grain boundaries in 11 conductors, 25 Å of each crystal in the slab changed the resistance by at most 0.5%. Relaxing a region about 10 Å thicker around each of those boundaries changed its resistance by at most 2%. As a second code, SIESTA with TBtrans repeated 200 of our smaller ordered boundaries in PBEsol, on the same structures and by the same formula. Of those, 95 had a guest, and 183 were drawn at random. It gave no result on 2 more. Our DFT code's whole resistance differed from SIESTA's by a median 1.3%, and by at most 20%. In seven null tests, in which the guest was the host's own atom in a shaken supercell, the resistance came within 1.5% of the clean boundary's, and our margin for a real change is twice that. Without the refined run, what the guests add in the main method moved by a median 0.2% of the clean boundary's resistance, and by at most 3%, in 51 cells of 19 cases. A null test at copper's coherent twin was then 3.6% off, so without that run the margin is 7% at a boundary that reflects under a tenth.", "lab_check": "We found no usable measurement of what a known amount of an impurity adds to a boundary's resistance. On elemental metals' clean boundaries this method missed its lab check, as in earlier studies, since real polycrystals resisted up to several times as much.", "the_dilute_site": {"about": "In r²SCAN, PBEsol and RPBE, on r²SCAN's structures, scaled to each method's lattice, at a fixed length and at 0 K. A negative energy favours the boundary over the guest's lowest site in the bulk. In 20 tests, twice the area moved such an energy by about 0.04 eV on average (3 to 6% of the mean size), and by 0.2 eV at most. The lab check above isn't of these energies.", "sort": "in place of Mo", "distance_from_the_boundary's_plane_A": 0.0, "segregation_energy_eV": {"r²SCAN": 0.03, "PBEsol": 0.04, "RPBE": 0.03}}, "by_coverage": [{"guests_per_nm2": 1.37, "guests'_spacing_along_their_rows_and_between_those_A": [8.9, 8.2], "doubts": ["Some of these results are doubtful; see the notes after them."], "results": {"r²SCAN": {"specific_resistance_fOhm_m2": 0.695, "conductance_per_fOhm_m2": 0.6542, "perfect_crystal's_ballistic_conductance_per_fOhm_m2": 1.2, "percent_of_channels_reflected": 45.5, "program's_estimate_of_the_k_sum's_error_in_the_conductance_percent": 0.9}, "PBEsol": {"specific_resistance_fOhm_m2": 0.677, "conductance_per_fOhm_m2": 0.6743, "perfect_crystal's_ballistic_conductance_per_fOhm_m2": 1.24, "percent_of_channels_reflected": 45.7, "program's_estimate_of_the_k_sum's_error_in_the_conductance_percent": 0.8}, "LAK": {"specific_resistance_fOhm_m2": 0.718, "conductance_per_fOhm_m2": 0.6307, "perfect_crystal's_ballistic_conductance_per_fOhm_m2": 1.15, "percent_of_channels_reflected": 45.3, "program's_estimate_of_the_k_sum's_error_in_the_conductance_percent": 0.7}}, "clean_boundary's_specific_resistance_fOhm_m2": {"r²SCAN": 0.66, "PBEsol": 0.648, "LAK": 0.676}, "added_resistance_fOhm_m2": {"r²SCAN": 0.035, "PBEsol": 0.029, "LAK": 0.042}, "added_as_percent_of_the_clean": {"r²SCAN": 5, "PBEsol": 4, "LAK": 6}, "agreement": "All 3 methods with a value have it raise the resistance, by 4% to 6%.", "in_r²SCAN": {"guest's_neighbours_within_1.25_times_its_shortest_bonds_A": {"Mo": [2.76, 2.77, 2.79, 2.79, 2.8, 2.8, 2.8, 2.8, 3.17, 3.17, 3.17, 3.17, 3.2, 3.2]}, "widening_over_the_clean_boundary_A": 0.02, "grains'_slide_from_the_start_A": 0.0, "largest_change_in_a_distance_under_3.5_A_from_the_start_A": 0.01, "guest's_Bader_charge_e": 0.61}, "notes_on_the_results": {"doubts": ["In r²SCAN and PBEsol and LAK this cell or the clean one lacks the second, refined self-consistent run, so their difference is less sure.", "In the transmission's longer slab r²SCAN leaves a force of 0.11 eV/Å on a relaxed atom."]}}, {"guests_per_nm2": 2.74, "guests'_spacing_along_their_rows_and_between_those_A": [5.2, 7.0], "doubts": ["Some of these results are doubtful; see the notes after them."], "results": {"r²SCAN": {"specific_resistance_fOhm_m2": 0.733, "conductance_per_fOhm_m2": 0.6382, "perfect_crystal's_ballistic_conductance_per_fOhm_m2": 1.2, "percent_of_channels_reflected": 46.8, "program's_estimate_of_the_k_sum's_error_in_the_conductance_percent": 0.7}, "PBEsol": {"specific_resistance_fOhm_m2": 0.711, "conductance_per_fOhm_m2": 0.6586, "perfect_crystal's_ballistic_conductance_per_fOhm_m2": 1.24, "percent_of_channels_reflected": 46.8, "program's_estimate_of_the_k_sum's_error_in_the_conductance_percent": 0.7}, "LAK": {"specific_resistance_fOhm_m2": 0.762, "conductance_per_fOhm_m2": 0.614, "perfect_crystal's_ballistic_conductance_per_fOhm_m2": 1.15, "percent_of_channels_reflected": 46.8, "program's_estimate_of_the_k_sum's_error_in_the_conductance_percent": 0.7}}, "clean_boundary's_specific_resistance_fOhm_m2": {"r²SCAN": 0.66, "PBEsol": 0.648, "LAK": 0.676}, "added_resistance_fOhm_m2": {"r²SCAN": 0.073, "PBEsol": 0.063, "LAK": 0.085}, "added_as_percent_of_the_clean": {"r²SCAN": 11, "PBEsol": 10, "LAK": 13}, "agreement": "All 3 methods with a value have it raise the resistance, by 10% to 13%.", "in_r²SCAN": {"guest's_neighbours_within_1.25_times_its_shortest_bonds_A": {"Mo": [2.76, 2.76, 2.79, 2.79, 2.79, 2.79, 2.8, 2.8, 3.16, 3.16, 3.17, 3.17, 3.2, 3.2]}, "widening_over_the_clean_boundary_A": 0.03, "grains'_slide_from_the_start_A": 0.01, "largest_change_in_a_distance_under_3.5_A_from_the_start_A": 0.13, "guest's_Bader_charge_e": 0.6}, "notes_on_the_results": {"doubts": ["In r²SCAN and PBEsol and LAK this cell or the clean one lacks the second, refined self-consistent run, so their difference is less sure.", "In the transmission's longer slab r²SCAN leaves a force of 0.12 eV/Å on a relaxed atom."]}}, {"guests_per_nm2": 8.22, "guests'_spacing_along_their_rows_and_between_those_A": [2.7, 4.5], "doubts": ["Some of these results are doubtful; see the notes after them."], "results": {"r²SCAN": {"specific_resistance_fOhm_m2": 0.904, "conductance_per_fOhm_m2": 0.575, "perfect_crystal's_ballistic_conductance_per_fOhm_m2": 1.2, "percent_of_channels_reflected": 52.0, "program's_estimate_of_the_k_sum's_error_in_the_conductance_percent": 0.6}, "PBEsol": {"specific_resistance_fOhm_m2": 0.881, "conductance_per_fOhm_m2": 0.5927, "perfect_crystal's_ballistic_conductance_per_fOhm_m2": 1.24, "percent_of_channels_reflected": 52.2, "program's_estimate_of_the_k_sum's_error_in_the_conductance_percent": 0.6}, "LAK": {"specific_resistance_fOhm_m2": 0.941, "conductance_per_fOhm_m2": 0.5527, "perfect_crystal's_ballistic_conductance_per_fOhm_m2": 1.15, "percent_of_channels_reflected": 52.0, "program's_estimate_of_the_k_sum's_error_in_the_conductance_percent": 0.6}}, "clean_boundary's_specific_resistance_fOhm_m2": {"r²SCAN": 0.66, "PBEsol": 0.648, "LAK": 0.676}, "added_resistance_fOhm_m2": {"r²SCAN": 0.243, "PBEsol": 0.232, "LAK": 0.265}, "added_as_percent_of_the_clean": {"r²SCAN": 37, "PBEsol": 36, "LAK": 39}, "agreement": "All 3 methods with a value have it raise the resistance, by 36% to 39%.", "in_r²SCAN": {"guest's_neighbours_within_1.25_times_its_shortest_bonds_A": {"Ta": [2.73, 2.73], "Mo": [2.81, 2.81, 2.81, 2.81, 2.82, 2.82, 3.17, 3.17, 3.17, 3.17, 3.23, 3.23]}, "widening_over_the_clean_boundary_A": 0.11, "grains'_slide_from_the_start_A": 0.01, "largest_change_in_a_distance_under_3.5_A_from_the_start_A": 0.07, "guest's_Bader_charge_e": 0.46}, "notes_on_the_results": {"doubts": ["In r²SCAN and PBEsol and LAK this cell or the clean one lacks the second, refined self-consistent run, so their difference is less sure.", "In the transmission's longer slab r²SCAN leaves a force of 0.12 eV/Å on a relaxed atom."]}}], "the_boundary": {"about": "In r²SCAN, for the clean boundary in the periodic bicrystal. A bond joins atoms within 3.8 Å. An atom is disturbed if its neighbours lie, as a root mean square, over a tenth of the shortest bond from their places in either grain.", "lattice_constants_A": [3.151, 3.151, 3.151], "energy_J_m2": 0.627, "excess_volume_A3_per_A2": 0.07, "repeat's_area_A2": 12.2, "the_boundary's_plane_is": "a mirror", "disturbed_atoms_per_nm2": 24.7, "net_bonds_missing_per_nm2": 8.2, "shortest_distances_A": {"bicrystal": {"Mo–Mo": 2.69}, "bulk": {"Mo–Mo": 2.73}}}, "structure_at_8.22_guests_per_nm2": {"guest's_place_among_the_atoms_between_counted_from_0": 7, "repeat_in_the_plane_A": [[4.4559, 0.0, 0.0], [0.0, 2.7287, 0.0]], "lower_crystal": {"fills_the_heights_below_A": 3.252, "vectors_A": [[0.0, 2.7287, 0.0], [-4.4559, 0.0, 0.0], [2.2279, -0.9096, 1.2863]], "atoms_A": [["Mo", -0.007, 1.366, 6.468]]}, "atoms_between_A": [["Mo", 4.449, 0.468, 3.89], ["Mo", 2.221, 2.276, 5.181], ["Mo", 4.449, 1.37, 6.462], ["Mo", 2.221, 0.461, 7.757], ["Mo", 4.449, 2.29, 9.027], ["Mo", 2.221, 1.341, 10.323], ["Mo", 4.449, 0.481, 11.582], ["Ta", 2.221, 2.246, 12.993], ["Mo", 4.449, 0.48, 14.404], ["Mo", 2.221, 1.34, 15.663], ["Mo", 4.449, 2.289, 16.959], ["Mo", 2.221, 0.46, 18.229], ["Mo", 4.449, 1.368, 19.525], ["Mo", 2.221, 2.275, 20.806], ["Mo", 4.449, 0.467, 22.097]], "upper_crystal": {"fills_the_heights_above_A": 22.735, "vectors_A": [[0.0, -2.7287, 0.0], [4.4559, 0.0, 0.0], [-2.2279, 0.9096, 1.2863]], "atoms_A": [["Mo", -0.007, 1.365, 19.519]]}}, "notes_on_the_results": {"doubts": ["In r²SCAN the guest hardly binds to this boundary, if at all, so it wouldn't gather there. Its site lies 0.0 Å from the plane."]}, "run_times": ["r²SCAN relaxation between two leads, in our DFT code, 2 runs (25 atoms): 26 to 264 s each on 16 vCPUs (AMD EPYC, Intel Xeon).", "r²SCAN relaxation of a bicrystal and its third vector, in our DFT code (120 atoms): 119 s on 32 vCPUs (Intel Xeon).", "r²SCAN relaxation of a bicrystal and its third vector, in our DFT code (120 atoms): 13 s on one H200.", "r²SCAN relaxation between two leads, in our DFT code, 2 runs (75 to 150 atoms): 79 to 780 s each on 32 vCPUs (AMD EPYC, Intel Xeon).", "r²SCAN transmission in our DFT code (234 atoms): 444 s on one H100.", "PBEsol transmission in our DFT code, 2 runs (117 to 234 atoms): 148 to 347 s each on one H100.", "LAK transmission in our DFT code, 2 runs (117 to 234 atoms): 200 to 646 s each on one H100.", "r²SCAN transmission in our DFT code, 2 runs (39 atoms): 215 to 1,172 s each on 16 vCPUs (AMD EPYC, Intel Xeon 6975P-C).", "PBEsol transmission in our DFT code, 2 runs (39 atoms): 311 to 1,111 s each on 16 vCPUs (AMD EPYC, Intel Xeon Platinum 8488C).", "LAK transmission in our DFT code, 2 runs (39 atoms): 343 to 1,633 s each on 16 vCPUs (AMD EPYC, Intel Xeon 6975P-C).", "r²SCAN relaxation of a bicrystal and its third vector, in our DFT code, 4 runs (20 to 60 atoms): 15 to 83 s each on 16 vCPUs (AMD EPYC).", "r²SCAN transmission in our DFT code (117 atoms): 1,603 s on 32 vCPUs (AMD EPYC)."]}